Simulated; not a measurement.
{"formula": "Ti0.75Hf0.25CuSn", "space_group": "P6_3mc", "property": "random alloy", "of": {"alloy": "Ti1-xHfxCuSn", "x": 0.25}, "method": {"name": "r²SCAN on a special quasirandom cell of 60 atoms, at 0 K and without the entropy of mixing", "program": "The DFT code, and icet 4.0 for the arrangement", "known_error": "We have no test on such alloys, and in our tests on eight alloys of two metals, the mixing energy missed the measured or fitted one by 17 meV per atom on average, and by 48 in Cu–Au."}, "notes": ["The cell's spins were started in the antiferromagnetic order that was found for TiCuSn. No other start was tried, so a lower state may exist, and a real alloy's spins may be disordered. The mixing energy is taken from each end member's own lowest state, which for HfCuSn has no moments.", "In our tests on metals, r²SCAN made strong magnets' moments 14% too large on average, and gave moments to many that have no magnetic order, which can also shift a mixing energy.", "The distances are means over each shared site's 14 nearest atoms.", "r²SCAN puts grey tin, the reference for Sn, about 0.1 eV per atom too far below white tin, the metal (against the real difference in Mehl et al., arXiv:2010.07168). So a metal's formation energy can be about 0.1 eV too high for each Sn atom, as our fit to measured intermetallics also finds, with a wide scatter. That changes its energy above the hull only where elemental Sn is a competing phase."], "values": {"mixing_energy_meV_per_atom": 3.0, "interaction_parameter_eV_per_shared_site": 0.048, "formation_energy_eV_per_atom": -0.248, "net_spin_moment_μB_per_atom": 0.0, "mean_sizes_of_spin_moments_in_atomic_spheres_μB": {"Ti": 0.36}, "density_g_per_cm3": 8.42, "volume_Å3_per_atom": 17.28, "volume_above_vegards_law_percent": 0.6, "mean_nearest_neighbour_distances_Å": {"Ti–Ti": 3.1, "Ti–Hf": 3.13, "Ti–Cu": 2.99, "Ti–Sn": 2.96, "Hf–Hf": 3.17, "Hf–Cu": 2.99, "Hf–Sn": 3.0}}, "structure": {"cell": {"a": 4.384, "c": 6.23}, "sites": [[{"Ti": 0.75, "Hf": 0.25}, "2a", 0, 0, 0], ["Cu", "2b", "1/3", "2/3", 0.1908], ["Sn", "2b", "1/3", "2/3", 0.7571]], "relaxed_in": "r²SCAN", "starting_structure": "one between the relaxed TiCuSn and HfCuSn, both begun in the structure of TiCuSn, which is a calculated one from the Materials Project"}, "ground_state": {"method": "r²SCAN", "program": "dft", "energy_above_hull_meV_per_atom": 10}, "notes_on_the_results": {"notes": ["Among measured and predicted phases the hull is of Ti6Sn5 (P6_3/mmc), Cu2HfSn (P6_3/mmc), Cu and Ti2Sn3 (Cmce), and lies 7 meV per atom below the end members in this structure, from which the mixing energy is taken.", "The mixing energy takes the end members on the cell's own k-points, and would be 3.0 meV per atom with them on their usual meshes. In our tests on small cells of metals, the k-points left errors of up to 4 meV per atom in the mixing energy.", "The structure is the supercell's average, in TiCuSn's symmetry, and the atoms lie up to 0.09 Å from its sites. A learned potential took the relaxation's first steps, and DFT finished it.", "The formation energy is relative to ω-Ti (lower in r²SCAN than its usual form), hcp Hf, fcc Cu and grey Sn."]}, "run_times": {"this_property": ["r²SCAN single point, 12 runs: from 7 s (6 atoms, 384 k-points, light settings) to 34 s (12 atoms, 192 k-points, spin-polarised, light settings) on 4 vCPUs (AMD EPYC), summing to 3.1 min.", "r²SCAN single point, 2 runs (12 atoms, spin-polarised): 18 s (192 k-points, light settings) and 51 s (576 k-points) on 16 vCPUs (AMD EPYC).", "r²SCAN relaxation, 2 runs (6 atoms, 486 k-points): 9 s (2 steps) and 15 s (5 steps) on 4 vCPUs.", "r²SCAN single point with band energies (12 atoms, 576 k-points, bands at 212 k-points, spin-polarised): 50 s on 16 vCPUs (AMD EPYC).", "r²SCAN single point with density of states (12 atoms, 108 k-points, 864-point k-mesh for the density of states, spin-polarised): 31 s on 16 vCPUs (AMD EPYC).", "r²SCAN+SOC single point with density of states (12 atoms, 108 k-points, 864-point k-mesh for the density of states): 3.6 min on 16 vCPUs (AMD EPYC).", "The learned potential PET-MAD, first guess at the structure, which DFT may not use (6 atoms): 20 s on 4 vCPUs (AMD EPYC).", "r²SCAN single point, 5 runs (6 atoms): from 8 s (384 k-points, light settings) to 16 s (968 k-points) on 4 vCPUs (AMD EPYC), summing to 60 s.", "r²SCAN single point, 3 runs: from 25 s (6 atoms, 1,000 k-points) to 19 min (60 atoms, 100 k-points, spin-polarised) on 16 vCPUs (AMD EPYC), summing to 21 min.", "r²SCAN relaxation (6 atoms, 486 k-points, 5 steps): 20 s on 4 vCPUs (AMD EPYC).", "r²SCAN relaxation (60 atoms, 48 k-points, spin-polarised, 4 steps): 11 min on 16 vCPUs (AMD EPYC).", "r²SCAN single point with band energies (6 atoms, 486 k-points, bands at 174 k-points): 28 s on 4 vCPUs (AMD EPYC).", "The learned potential PET-OMat, relaxations of the shaken end members, with the choice of their supercell (60 atoms): 25 s on 4 vCPUs (Intel Xeon).", "icet and the learned potential PET-OMat, search for a special quasirandom structure, and its relaxation to start DFT from (60 atoms): 28 s on 4 vCPUs (Intel Xeon).", "Together these used 11 vCPU-hours.", "Of these, the runs added for a random alloy's supercell (methods run: r²SCAN, a learned potential) used 9.5 vCPU-hours.", "A calculation may also rest on runs that weren't added for it.", "Its runs, timed or not, include those on its pure end members."]}}